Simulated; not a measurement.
{"formula": "LiBiSn2Se4", "space_group": "P2/m", "property": "Bader charges", "method": {"name": "r²SCAN+rVV10, with Bader's analysis of the density", "program": "our DFT code", "known_error": "In our tests on over 100 crystals, our DFT code's and VASP's mean charges of an element differed by 0.01 e in the median, and by about 0.3 e at most, in perchlorates, where our DFT code's match a calculation with all the electrons."}, "notes": ["Sites are numbered by element in the order of the structure's list, and are given only where an element's atoms differ by 0.05 e or more.", "A Bader charge is not an oxidation state: in a salt it's usually smaller, and in an alloy it also counts how the atoms share the space.", "Our own script averages the atoms' charges, and gives any maximum of the density on a bond between two like atoms of a non-metal or metalloid to those atoms.", "Electrons between the atoms, as in an electride, count as an atom's unless the density has a maximum there.", "The values leave out spin–orbit coupling."], "caution": "The crystal's structure or ground state is in some doubt; see the notes after the results.", "structure": {"cell": {"a": 7.157, "b": 4.184, "c": 7.166, "beta": 108.84}, "sites": [["Li", "1a", 0, 0, 0], ["Bi", "1e", 0.5, 0.5, 0], ["Sn", "1f", 0, 0.5, 0.5], ["Sn", "1g", 0.5, 0, 0.5], ["Se", "2m", 0.2403, 0, 0.759], ["Se", "2n", 0.2398, 0.5, 0.241]], "relaxed_in": "r²SCAN+rVV10", "starting_structure": "a calculated one from the Alexandria database"}, "values": {"mean_charges_e": {"Li": 0.9, "Bi": 1.06, "Sn": 0.96, "Se": -0.97}, "charges_of_unlike_sites_e": {"Se1": -0.93, "Se2": -1.01}, "mean_basin_volumes_Å3": {"Li": 4.2, "Bi": 24.1, "Sn": 22.8, "Se": 32.3}}, "ground_state": {"method": "r²SCAN+rVV10", "program": "our DFT code", "energy_above_hull_meV_per_atom": 45, "magnetic_order": "none"}, "notes_on_the_results": {"notes": ["The remaining notes are on the crystal's structure and ground state.", "The ground state's bands, in r²SCAN+rVV10, touch or overlap only slightly, and that functional can close a real gap."]}, "run_times": {"this_property": ["Our DFT code, r²SCAN+rVV10 single point with Bader charges (8 atoms, 210 k-points): 38 s on 4 vCPUs (Intel Xeon)."]}}